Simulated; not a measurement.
{"property": "capture of carriers at a defect's level", "host": "β-Ga₂O₃", "formula": "Ga2O3", "space_group": "C2/m", "defect": "Be on a site of Ga next to Cl on a site of O", "symbol": "Be_Ga–Cl_O", "level": "(+1/0)", "lies_on": "site 1 of Ga's 2 kinds (4 O at a mean 1.84 Å in the crystal) and site 1 of O's 3 kinds (3 Ga at a mean 1.91 Å in the crystal)", "series": ["Capture at the levels of Be_Ga–Cl_O in β-Ga₂O₃", "Capture at the (+1/0) level of Be_Ga in β-Ga₂O₃, alone and with a neighbouring defect", "Capture at the (+1/0) level of Cl_O in β-Ga₂O₃, alone and with a neighbouring defect"], "method": "Every value is calculated by DFT, and not measured, in our plane-wave PAW DFT code. Each is under its method's name: the screened hybrid HSE06; DD-r²SCAN, which is r²SCAN with a share of 1/ε∞ = 0.265 of unscreened exact exchange; the middle-range hybrid HISS; or plain r²SCAN, whose gap is too narrow. The cell has 170 sites, on r²SCAN's lattice, with one mean-value k-point and smooth cutoffs centred on 510 eV (HSE06 and HISS) and 540 eV (DD-r²SCAN and r²SCAN). Each charge's start came from a search of many sites, shapes and spins in r²SCAN and HSE06, on an earlier build. HSE06 relaxed those starts. To find two states that a downhill path joins, one charge's structure is then given the other charge and relaxed. Each method relaxed both states at those spins, and followed each along the line through the minima, with closed shells kept unpolarised. Lower electronic states were searched for at both minima's structures, and not at the other points. The points take a looser SCF tolerance than the default, which moved a test's energy by under 0.2 meV. Where the carrier leaves its orbital on the defect, the difference of the two curves is extended as a straight line. Levels have Kumagai and Oba's correction (Phys. Rev. B 89, 195205), and count from that method's own band edges. The ions beyond the cell are added, as a second vibration that a point charge displaces, to the relaxation energies, Huang–Rhys factors, light, barriers and cross-sections. Cross-sections follow Alkauskas, Yan and Van de Walle (Phys. Rev. B 90, 075202), on each method's anharmonic curves. All take HSE06's electron–phonon coupling with the bands within 26 meV of the edge, uncorrected for the cell's charge, and a point charge's Sommerfeld factor at HSE06's harmonic mean mass. That analysis is by our own code. There is no spin–orbit coupling, dispersion term, vibrational entropy or narrowing of the gap by vibrations.", "lab_check": {"result": "This kind missed most of the marks that were set before it was compared with measurements. Only its levels passed. The figures are HSE06's, mostly for Si, Ge and GaN, and no gate oxide or silicon nitride was checked.", "levels": "Passed in HSE06 and DD-r²SCAN, and missed in the other two. 55 of 57 were found, and missed by 0.13 eV on average (10% of the gap), and by up to 0.67. DD-r²SCAN's missed by 0.13, HISS's by 0.18 and r²SCAN's by 0.28. Differences within a host missed by 0.14 eV, which is 90% of their mean size, though those over 0.2 eV had the right sign in 93% of pairs. The only three in oxides (Ga₂O₃ and ZnO) were all about 0.4 eV too shallow (34 to 71% of their depth). HSE06's gaps of GaN and AlN are 8% too narrow, and the other hybrids' 5 to 16% too wide. Oxides' gaps may be further off.", "relaxation_energies": "Missed. 20 were too large by 0.17 eV on average (53% of the measured mean), as an offset and not a factor, and the other hybrids' were larger still. In GaN about 0.07 eV of that comes from how the measured ones are defined. Changes within a host were good to 28%, and those over 0.1 eV had the right sign in 96% of pairs. Ten phonon energies were 37% too low, largely as they leave out the ions beyond the cell.", "light": "Missed. All 16 energies were too low, by 0.45 eV on average (17%; DD-r²SCAN's missed by 12% and HISS's by 11%) and by up to 1.3 in ZnO, though changes over 0.2 eV within a host all had the right sign. Ten widths in GaN were within 11% on average, but their order was unreliable.", "cross_sections": "Missed badly. 30 of 44 got a value. The 16 that release under three times their relaxation energy were off by a median factor of 10, and by up to 10⁵. The other 14 were off by a median factor of about 6,000, and by up to 10¹⁰ or more, nearly all too low, as were all 7 at attractive centres.", "barriers": "Missed. The cross-sections' own had a value for only 11, which missed by 0.02 eV on average, or as much as their size. Of the 16 classical barriers on the curves, 8 were under 0.1 eV, and the rest were 0.12 to 2.3 eV. So a high barrier or a small cross-section here doesn't show that the real capture is slow."}, "known_error": "A random sample, of 69 levels of 25 defects, was repeated in HSE06 in a cell about twice as large, at one k-point. In gaps over 2 eV the levels moved by 0.3% of the gap on average, the relaxation energies by 1.5% of their mean and the barriers by 5% of theirs. In narrower gaps those were 1.3%, 7% and 27%, the last mostly in a few cases. Cross-sections typically moved under twofold, but at worst by over 10⁵ (in Ge). By the later, fuller set of those repeats, about one in nine distances between the minima, and one in seven Huang–Rhys factors, moved by 10% or more. Searching 26 crossings in all coordinates changed their barriers by about 20% of their mean, and lowered 5 by over 0.1 eV. In a small cell, VASP's HSE06 repeated 172 sums of the two relaxation energies to 0.3% of their mean in the wider gaps, and to 0.5% in the narrower. In one more it ended in another electronic state, and was 55% higher. A barrier that rests on an extended curve is rough. Searching 61 defects again, with three times the random moves, found a lower state at 7 of their 183 stable charges (4%).", "definitions": "Q is the mass-weighted distance along the straight line from the higher charge's minimum (x = 0) to the lower's (x = 1). A charge's relaxation energy is its energy at the other's structure above its own minimum. Its phonon energy is from the cell's curvature along Q about that minimum, and its Huang–Rhys factor counts the phonons in its relaxation. A barrier on the curves is the least classical energy at which the two states meet, with the carrier at its band's edge. Tunnelling or a crossing off the line can make a real activation energy far lower, and a repulsive centre's field adds to it. Marcus's is (released − λ)²/4λ, for the mean relaxation energy λ, where the two are within twofold. A capture is inverted if it releases more than the final charge's relaxation energy. Light's energies are vertical ones, between the level and that band's edge. They're given where they lie in the gap and both charges keep the carrier on the defect, and don't show that it glows. A width is at half height, for a Gaussian. It takes one vibration along the line for all those in the cell, and so is narrower than they would give wherever soft and stiff ones both take part. A cross-section is for direct capture by many phonons alone, into one final structure, and is the coefficient over √(3kT/m), with the density-of-states mass. It leaves out capture through excited or hydrogen-like states, other vibrations, Auger capture and light, so a real one can be far larger. The carrier is taken to be in its band, though many oxides trap holes by themselves. A host's atom between the sites, with an empty site beside it, has sometimes just swung aside by about 1 Å, with its bonds whole. A small v is a vacancy.", "notes_with_values_in_HSE06_unless_they_name_another_method": ["In this host HSE06 traps a hole with no defect, about 0.24 eV from its band's edge. So a defect binds one only by as much as its level is deeper than that.", "Some of these results are doubtful; see the notes after them."], "band_gap_eV": {"HSE06": 4.21, "DD-r²SCAN": 5.54, "HISS": 5.39, "r²SCAN": 3.02}, "level_above_valence_band_eV": {"HSE06": 0.57, "DD-r²SCAN": 1.29, "HISS": 1.09, "r²SCAN": -0.09}, "distance_between_the_minima_u½Å": {"HSE06": 2.49, "DD-r²SCAN": 2.65, "HISS": 2.74, "r²SCAN": 1.88}, "longest_move_of_an_atom_Å": {"HSE06": 0.27, "DD-r²SCAN": 0.23, "HISS": 0.22, "r²SCAN": 0.19}, "part_of_each_relaxation_energy_from_ions_beyond_the_cell_eV": 0.3, "states": [{"charge": 1, "net_spin_μB": 1, "structure_in_HSE06": "One Cl lies 0.35 Å from a 3-fold site of O, with 1 Be at 2.15 Å, 2 Ga at 2.36 to 2.40 Å and 9 O at 2.85 to 3.04 Å. One Be lies 0.56 Å from a 4-fold site of Ga, with 3 O at 1.57 to 1.68 Å and 1 Cl at 2.15 Å. Those two atoms are 2.15 Å apart. Only an atom's twelve nearest neighbours are counted, and others may be as near as the last.", "relaxation_is_a_rough_one_from_an_extended_curve_in": "HSE06 and r²SCAN", "relaxation_energy_eV": {"HSE06": 1.01, "DD-r²SCAN": 1.23, "HISS": 1.35, "r²SCAN": 0.71}, "phonon_energy_meV": {"HSE06": 36, "DD-r²SCAN": 35, "HISS": 35, "r²SCAN": 22}, "Huang_Rhys_factor": {"HSE06": 24.0, "DD-r²SCAN": 30.0, "HISS": 34.0, "r²SCAN": 23.0}}, {"charge": 0, "net_spin_μB": 0, "structure_in_HSE06": "One Cl lies 0.34 Å from a 3-fold site of O, with 1 Be at 2.21 Å, 2 Ga at 2.35 Å and 8 O at 2.87 to 2.93 Å. One Be lies 0.53 Å from a 4-fold site of Ga, with 3 O at 1.59 to 1.63 Å and 1 Cl at 2.21 Å. Those two atoms are 2.22 Å apart.", "relaxation_energy_eV": {"HSE06": 1.5, "DD-r²SCAN": 1.58, "HISS": 1.63, "r²SCAN": 0.97}, "phonon_energy_meV": {"HSE06": 39, "DD-r²SCAN": 41, "HISS": 41, "r²SCAN": 39}, "Huang_Rhys_factor": {"HSE06": 34.0, "DD-r²SCAN": 35.0, "HISS": 36.0, "r²SCAN": 21.0}}], "electron_capture": {"reaction": "Be_Ga–Cl_O(+1) + e⁻ → Be_Ga–Cl_O(0)", "centre": "attractive", "energy_released_eV": {"HSE06": 3.64, "DD-r²SCAN": 4.25, "HISS": 4.3, "r²SCAN": 3.11}, "barrier_rests_on_an_extended_curve_in": "r²SCAN", "Marcus's_barrier_eV": {"HSE06": 1.13, "DD-r²SCAN": 1.45, "HISS": 1.32, "r²SCAN": 1.55}, "emitted_light_eV": {"HSE06": 2.14, "DD-r²SCAN": 2.67, "HISS": 2.67, "r²SCAN": 2.14}, "its_width_at_0_K_eV": {"HSE06": 0.67, "DD-r²SCAN": 0.65, "HISS": 0.65, "r²SCAN": 0.64}, "absorbed_light_that_frees_the_carrier_eV": {"DD-r²SCAN": 5.47}, "doubts_on_the_cross_section": "An attractive centre often captures much faster through its hydrogen-like states.", "direct_multiphonon_cross_section_at_300_K_cm²": {"HSE06": 3.8e-22, "DD-r²SCAN": "under 1e-24", "HISS": "under 1e-24", "r²SCAN": 3.7e-24}, "in_HSE06": {"coupling_eV_per_u½Å": 0.0086, "coupling_taken_at": "Be_Ga–Cl_O(+1)", "Sommerfeld_factor_at_300_K": 7.7, "coefficient_at_300_K_cm³_per_s": 8.5e-15, "cross_section_cm²": {"150 K": 2.4e-23, "450 K": 4.8e-21}, "its_activation_energy_near_300_K_eV": 0.15}}, "hole_capture": {"reaction": "Be_Ga–Cl_O(0) + h⁺ → Be_Ga–Cl_O(+1)", "centre": "neutral", "energy_released_eV": {"HSE06": 0.57, "DD-r²SCAN": 1.29, "HISS": 1.09, "r²SCAN": -0.09}, "barrier_rests_on_an_extended_curve_in": "HSE06, DD-r²SCAN, HISS and r²SCAN", "barrier_on_the_curves_eV": {"HSE06": 0.07, "DD-r²SCAN": 0.0, "HISS": 0.02}, "Marcus's_barrier_eV": {"HSE06": 0.09, "DD-r²SCAN": 0.0, "HISS": 0.03, "r²SCAN": 0.25}, "emitted_light_eV": {"DD-r²SCAN": 0.07}, "absorbed_light_that_frees_the_carrier_eV": {"HSE06": 2.07, "DD-r²SCAN": 2.87, "HISS": 2.72, "r²SCAN": 0.88}, "doubts_on_the_cross_section": "A value over 1.1e-14 cm² passes what s-wave scattering allows at 300 K, so it only shows that the capture is very fast.", "direct_multiphonon_cross_section_at_300_K_cm²": {"HSE06": 5e-15, "DD-r²SCAN": 4.8e-14, "HISS": 2.4e-14, "r²SCAN": 3.4e-18}, "its_range_among_the_hybrids_in_decades": 1.0, "in_HSE06": {"coupling_eV_per_u½Å": 0.041, "coupling_taken_at": "Be_Ga–Cl_O(+1)", "Sommerfeld_factor_at_300_K": 1.0, "coefficient_at_300_K_cm³_per_s": 3e-08, "cross_section_cm²": {"150 K": 4.4e-15, "450 K": 5.7e-15}, "its_activation_energy_near_300_K_eV": 0.01}}, "agreement_between_methods": {"the_level_lies": {"in the gap's lower half": "HSE06, DD-r²SCAN and HISS", "outside the gap": "r²SCAN"}, "the_lower_barrier_on_the_curves_is": {"the hole's": "HSE06, DD-r²SCAN, HISS and r²SCAN"}, "the_electron's_capture_is": {"inverted": "HSE06, DD-r²SCAN, HISS and r²SCAN"}, "the_hole's_capture_is": {"not inverted": "HSE06, HISS and r²SCAN", "inverted": "DD-r²SCAN"}, "range_of_λ_among_the_hybrids_as_percent_of_its_mean": 17}, "atoms_in_HSE06": {"orbital_that_takes_the_carrier": "By Löwdin's projections at x = 0.5 and one k-point, which can make like atoms differ, it has 53% on O3 (mostly p) and 27% on O4 (mostly p), and 4% on the half of the atoms that is furthest from the defect.", "bonds_and_near_distances_that_change_most_Å_from_+1_to_0": ["O3–O4 2.31 → 2.76", "O3–Ga5 2.097 → 1.927", "Ga4–O3 1.939 → 1.837", "O3–Be1 1.683 → 1.594", "Ga3–O4 2.028 → 1.942", "Ga5–O6 1.961 → 2.038", "Cl1–Be1 2.151 → 2.215"], "columns": "atom | place at x = 0, in Å from the defect's middle | move to x = 1, in Å | moments at x = 0 and 1, in μB | Bader charges likewise", "nearest_atoms": ["Cl1 | -0.36 -0.06 -1.01 | -0.05 0.03 -0.05 | 0.02 0.00 | -0.69 -0.69", "Be1 | 0.36 0.06 1.01 | 0.08 -0.09 -0.03 | 0.01 0.00 | 1.75 1.75", "O1 | 1.22 1.36 0.88 | 0.02 -0.02 -0.03 | 0.00 0.00 | -1.46 -1.46", "O2 | -0.99 -0.01 1.82 | 0.04 -0.02 -0.01 | 0.00 0.00 | -1.47 -1.47", "O3 | 1.17 -1.41 1.02 | 0.07 0.01 -0.17 | 0.61 0.00 | -1.02 -1.46", "Ga1 | 0.23 -1.68 -2.63 | 0.00 0.00 0.02 | 0.00 0.00 | 2.02 2.01", "Ga2 | 0.23 1.62 -2.61 | -0.01 0.00 -0.01 | 0.00 0.00 | 2.01 2.01", "O4 | 0.77 -1.55 3.30 | -0.06 -0.01 0.26 | 0.30 0.00 | -1.16 -1.34", "O5 | 0.71 1.49 3.56 | 0.00 0.00 0.00 | 0.00 0.00 | -1.34 -1.34", "Ga3 | -1.25 -1.52 3.16 | 0.06 -0.01 0.01 | 0.00 0.00 | 2.05 2.05", "Ga4 | 0.24 -3.02 0.47 | 0.07 0.08 0.00 | 0.01 0.00 | 1.98 1.98", "Ga5 | 3.27 -1.54 1.13 | -0.12 0.01 -0.03 | 0.00 0.00 | 2.04 2.04", "O6 | 5.12 -1.55 1.77 | -0.05 0.00 0.00 | 0.00 0.00 | -1.35 -1.34"]}, "curves_in_HSE06": {"columns": "x | Q in u½Å | the cell's energy in eV above its own minimum, of Be_Ga–Cl_O(+1) | of Be_Ga–Cl_O(0). Brackets mark a point that the curve leaves out, as one charge's electrons are changing their state there or before it, and a dash one that wasn't obtained.", "points": ["-1.40 | -3.48 | 2.641 | (7.243)", "-1.08 | -2.69 | 1.440 | (5.674)", "-0.75 | -1.86 | 0.631 | 3.937", "-0.40 | -0.99 | 0.165 | 2.434", "0.00 | 0.00 | 0.000 | 1.203", "0.25 | 0.62 | 0.057 | 0.666", "0.50 | 1.24 | 0.213 | 0.292", "0.75 | 1.87 | 0.429 | 0.072", "1.00 | 2.49 | (0.588) | 0.000", "1.35 | 3.35 | (0.769) | 0.137", "1.73 | 4.30 | (1.222) | 0.599", "2.11 | 5.26 | – | 1.402", "2.51 | 6.25 | – | 2.604"]}, "host_crystal": {"primitive_cell_Å": ["0.0000 3.0398 0.0000", "-1.3888 0.0000 5.6410", "6.1283 -1.5199 0.0022"], "supercell_matrix": [[-2, -2, -1], [-4, 1, 0], [1, -1, -2]], "nearest_image_Å": 12.6, "means_over_directions_in_r²SCAN": {"optical_permittivity": 3.78, "static_permittivity": 11.0, "mean_longitudinal_optical_phonon_meV": 80}, "masses_of_one_band_and_valley_in_HSE06": {"electron": {"density_of_states": 0.27, "harmonic_mean": 0.27}, "hole": {"density_of_states": 3.7, "harmonic_mean": 3.6}}}, "notes_on_the_results": {"notes_with_values_in_HSE06_unless_they_name_another_method": ["In DD-r²SCAN and HISS the carrier changes its orbital on the defect between the minima. The curves keep to one orbital, so barriers beyond that change are less sure.", "In r²SCAN the level lies outside the gap, so one of the two charges would give up its carrier to a band."]}, "run_times": ["HSE06 relaxation and search for lower electronic states in our DFT code, 3 runs (170 atoms): 32 to 43 s each on one H100.", "HSE06 in our DFT code: both charges' relaxations, the points of both curves, and the searches for lower electronic states (170 atoms): 263 s on one H100.", "HSE06 relaxation of the perfect supercell, and band edges in the primitive cell, in our DFT code (170 atoms): 19 s on one H200.", "HSE06 electron–phonon couplings with the band edges in our DFT code (170 atoms): 167 s on one H100.", "DD-r²SCAN in our DFT code: both charges' relaxations, the points of both curves, and the searches for lower electronic states (170 atoms): 292 s on one H100.", "DD-r²SCAN relaxation of the perfect supercell, and band edges in the primitive cell, in our DFT code (170 atoms): 17 s on one H200.", "HISS in our DFT code: both charges' relaxations, the points of both curves, and the searches for lower electronic states (170 atoms): 307 s on one H100.", "HISS relaxation of the perfect supercell, and band edges in the primitive cell, in our DFT code (170 atoms): 51 s on one H200.", "r²SCAN in our DFT code: both charges' relaxations, the points of both curves, and the searches for lower electronic states (170 atoms): 896 s on 32 vCPUs (Intel Xeon 6975P-C).", "r²SCAN relaxation of the perfect supercell, and band edges in the primitive cell, in our DFT code (170 atoms): 20 s on 32 vCPUs (AMD EPYC)."]}